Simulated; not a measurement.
{"series": "Ions by the loss of L from Ru(PhEt)L (L neutral), in the gas", "what_changes": "the ligand L", "about": "These values are gathered from the members' own records, and the series may have further members that aren't given here. A pair of members is compared in the methods that have both. The methods disagree on it if two put it in opposite orders, each by more than any stated margin, and it's otherwise too close to tell if one is within that margin. Signs are counted likewise. A percentage is null where the mean size is within the margin. Agreement between methods doesn't show that they're right.", "quantities": [{"quantity": "the threshold at 0 K of dissociative ionisation, in eV", "methods_and_checks": ["A threshold is the least energy that an electron has to bring for the parts at rest, with no barrier or resonance calculated, and a negative one means that the step gives out energy. Single points in PySCF, in a triple-zeta basis with diffuse functions (quadruple zeta for CCSD(T)), on ωB97X-D3(BJ) structures, with a shared spin–orbit shift and, unless the value is vertical, zero-point energy. A member may never have been made. Each ion has the lowest form that any start reached. Other isomers weren't searched for, and may lie lower. The check that follows covers only the members that are marked as within it. On 16 measured thresholds of dissociative ionisation (of halomethanes, three hydrides and three carbonyls), ωB97M-V is off by a mean of 0.25 eV (2.1%), which passes the limit of 3% that was set beforehand, as do its trends."], "members": [{"member": "e⁻ + Ru(PhEt)(cod) → Ru(PhEt)⁺ + cod + 2 e⁻ (L = cod, 1,5-cyclooctadiene)", "ωB97M-V": 9.55, "PBE0-D3(BJ)": 9.77, "r²SCAN-D4": 10.01, "B2GP-PLYP-D3(BJ)": 10.42}, {"member": "e⁻ + Ru(PhEt)(chd) → Ru(PhEt)⁺ + chd + 2 e⁻ (L = chd, 1,3-cyclohexadiene)", "ωB97M-V": 9.43, "PBE0-D3(BJ)": 9.65, "r²SCAN-D4": 9.85, "B2GP-PLYP-D3(BJ)": 10.27}, {"member": "e⁻ + Ru(PhEt)(C4H6) → Ru(PhEt)⁺ + 1,3-C4H6 + 2 e⁻ (L = C4H6, butadiene)", "ωB97M-V": 9.4, "PBE0-D3(BJ)": 9.61, "r²SCAN-D4": 9.8, "B2GP-PLYP-D3(BJ)": 10.13}, {"member": "e⁻ + Ru(PhEt)(dmbd) → Ru(PhEt)⁺ + dmbd + 2 e⁻ (L = dmbd, 2,3-dimethylbutadiene)", "ωB97M-V": 9.5, "PBE0-D3(BJ)": 9.72, "r²SCAN-D4": 9.9, "B2GP-PLYP-D3(BJ)": 10.31}], "agreement": {"margin": 0.05, "all methods": {"on_each_member's_sign": {"agree": 4, "disagree": 0}, "on_each_pair's_order": {"agree": 3, "disagree": 0, "too_close_to_tell": 3}}, "PBE0-D3(BJ) against ωB97M-V": {"on_each_member's_sign": {"agree": 4, "disagree": 0}, "on_each_pair's_order": {"agree": 4, "disagree": 0, "too_close_to_tell": 2}, "mean_difference": 0.217, "mean_absolute_difference_as_percent_of_the_mean_size": 2.3, "mean_absolute_difference_in_changes_between_members_as_percent_of_their_mean_size": 5.8}, "r²SCAN-D4 against ωB97M-V": {"on_each_member's_sign": {"agree": 4, "disagree": 0}, "on_each_pair's_order": {"agree": 3, "disagree": 0, "too_close_to_tell": 3}, "mean_difference": 0.42, "mean_absolute_difference_as_percent_of_the_mean_size": 4.4, "mean_absolute_difference_in_changes_between_members_as_percent_of_their_mean_size": 38.5}, "B2GP-PLYP-D3(BJ) against ωB97M-V": {"on_each_member's_sign": {"agree": 4, "disagree": 0}, "on_each_pair's_order": {"agree": 3, "disagree": 0, "too_close_to_tell": 3}, "mean_difference": 0.812, "mean_absolute_difference_as_percent_of_the_mean_size": 8.6, "mean_absolute_difference_in_changes_between_members_as_percent_of_their_mean_size": 86.5}}}, {"quantity": "the threshold at 0 K of dissociative attachment, with the electron on what remains, in eV", "methods_and_checks": ["A threshold is the least energy that an electron has to bring for the parts at rest, with no barrier or resonance calculated, and a negative one means that the step gives out energy. Single points in PySCF, in a triple-zeta basis with diffuse functions (quadruple zeta for CCSD(T)), on ωB97X-D3(BJ) structures, with a shared spin–orbit shift and, unless the value is vertical, zero-point energy. A member may never have been made. Each ion has the lowest form that any start reached. Other isomers weren't searched for, and may lie lower. Thresholds of attachment aren't checked against measurements."], "members": [{"member": "e⁻ + Ru(PhEt)(cod) → Ru(PhEt)⁻ + cod (L = cod, 1,5-cyclooctadiene)", "ωB97M-V": 3.32, "PBE0-D3(BJ)": 3.26, "r²SCAN-D4": 3.24, "B2GP-PLYP-D3(BJ)": 3.76}, {"member": "e⁻ + Ru(PhEt)(chd) → Ru(PhEt)⁻ + chd (L = chd, 1,3-cyclohexadiene)", "ωB97M-V": 3.2, "PBE0-D3(BJ)": 3.14, "r²SCAN-D4": 3.09, "B2GP-PLYP-D3(BJ)": 3.62}, {"member": "e⁻ + Ru(PhEt)(C4H6) → Ru(PhEt)⁻ + 1,3-C4H6 (L = C4H6, butadiene)", "ωB97M-V": 3.17, "PBE0-D3(BJ)": 3.09, "r²SCAN-D4": 3.03, "B2GP-PLYP-D3(BJ)": 3.47}, {"member": "e⁻ + Ru(PhEt)(dmbd) → Ru(PhEt)⁻ + dmbd (L = dmbd, 2,3-dimethylbutadiene)", "ωB97M-V": 3.27, "PBE0-D3(BJ)": 3.2, "r²SCAN-D4": 3.13, "B2GP-PLYP-D3(BJ)": 3.65}], "agreement": {"margin": 0.05, "all methods": {"on_each_member's_sign": {"agree": 4, "disagree": 0}, "on_each_pair's_order": {"agree": 3, "disagree": 0, "too_close_to_tell": 3}}, "PBE0-D3(BJ) against ωB97M-V": {"on_each_member's_sign": {"agree": 4, "disagree": 0}, "on_each_pair's_order": {"agree": 4, "disagree": 0, "too_close_to_tell": 2}, "mean_difference": -0.0675, "mean_absolute_difference_as_percent_of_the_mean_size": 2.1, "mean_absolute_difference_in_changes_between_members_as_percent_of_their_mean_size": 13.5}, "r²SCAN-D4 against ωB97M-V": {"on_each_member's_sign": {"agree": 4, "disagree": 0}, "on_each_pair's_order": {"agree": 3, "disagree": 0, "too_close_to_tell": 3}, "mean_difference": -0.118, "mean_absolute_difference_as_percent_of_the_mean_size": 3.6, "mean_absolute_difference_in_changes_between_members_as_percent_of_their_mean_size": 40.4}, "B2GP-PLYP-D3(BJ) against ωB97M-V": {"on_each_member's_sign": {"agree": 4, "disagree": 0}, "on_each_pair's_order": {"agree": 3, "disagree": 0, "too_close_to_tell": 3}, "mean_difference": 0.385, "mean_absolute_difference_as_percent_of_the_mean_size": 11.9, "mean_absolute_difference_in_changes_between_members_as_percent_of_their_mean_size": 88.5}}}]}